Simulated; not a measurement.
{"formula": "Al4SbAs3", "space_group": "P-43m", "property": "large polarons", "method": {"name": "r²SCAN+rVV10, by Fröhlich's model and Feynman's solution of it, from the band masses, the Born charges and the vibrations at Γ, with the response to a field in r²SCAN", "program": "dft", "known_error": "In our tests on six simple semiconductors and halides, the electrons' coupling lay within 20% of the value that follows from measurements in five (listed by Devreese, arXiv:cond-mat/0004497) and was half of it in CuCl (whose measured phonon we took from memory), and holes, edges of d or f bands and compounds of Pb, Bi or Po weren't tested."}, "notes": ["Spin–orbit coupling is left out. Where the edge is made of the p, d or f levels of Sb or As, it can change a mass severalfold, and the other values change with the mass.", "Masses are in electron masses, at the polar phonons' energy from each band edge, and α is the Fröhlich coupling. The model leaves out short-range forces, which can trap a carrier whatever its α.", "The remaining notes are on the crystal's structure and ground state.", "Without spin–orbit coupling, a narrow gap in r²SCAN+rVV10 of a compound of Sb, Te, Hg or Tl can be too wide as well as too narrow.", "With spin–orbit coupling a gap in r²SCAN+rVV10 is usually too narrow, so it needn't be nearer the real one than the gap without."], "caution": "Some of these results are doubtful; see the notes after them.", "values": {"electron_frohlich_coupling": 0.155, "electron_polaron_binding_meV": 7.3, "electron_polaron_mass_m_e": 0.22, "hole_frohlich_coupling": 0.245, "hole_polaron_binding_meV": 12, "hole_polaron_mass_m_e": 0.52, "mean_longitudinal_polar_phonon_meV": 47}, "structure": {"cell": {"a": 5.79}, "sites": [["Al", "4e", 0.2591, 0.2591, 0.2591], ["Sb", "1a", 0, 0, 0], ["As", "3c", 0, 0.5, 0.5]], "relaxed_in": "r²SCAN+rVV10", "starting_structure": "an ordered model of a disordered alloy, made by putting other elements into a structure from the Materials Project or the Crystallography Open Database and relaxing it with the learned potential PET-OMat"}, "ground_state": {"method": "r²SCAN+rVV10", "program": "dft", "energy_above_hull_meV_per_atom": 30, "magnetic_order": "none"}, "notes_on_the_results": {"notes": ["ε∞ is 8.80 and ε₀ is 10.7, and 1/ε∞ − 1/ε₀, as a mean over directions, is 0.0198. The longitudinal polar modes that screen most lie at about 47 meV.", "Electrons, at Γ: the conductivity mass is 0.21, and α uses ⟨√m⟩² = 0.21. Summed over the polar modes, α is 0.16, and with a mean phonon of 47 meV the length √(ħ/2mω) is 19.5 Å. The polaron is bound by 7.3 meV, and its mass is 0.22.", "Holes, at Γ: the conductivity mass is 0.50, and α uses ⟨√m⟩² = 0.53, over 3 bands. Summed over the polar modes, α is 0.24, and with a mean phonon of 47 meV the length √(ħ/2mω) is 12.4 Å. The polaron is bound by 11.6 meV, and its mass is 0.52. With the band's anisotropy, the coupling is taken to add to the polaron's mass as α = 0.27 would in a round band. By direction and band, the masses run from about 0.097 to 2.7 or more, so one mass stands for them only roughly.", "With so narrow a calculated gap, ε∞ and a light band's mass can be far off, and the polarons' values with them."]}, "run_times": {"this_property": ["r²SCAN+rVV10 finite-difference Γ-point phonons with their ground state (8 atoms, 108 k-points): 20 s on 16 vCPUs (AMD EPYC).", "r²SCAN DFPT permittivity and Born charges with their ground state (8 atoms, 108 k-points, 500-point k-mesh for the density and further k-points of its own for the field's response): 38 s on 4 vCPUs (AMD EPYC).", "r²SCAN+rVV10 single point with band energies (8 atoms, 54 k-points, bands at 49 k-points): 11 s on 4 vCPUs (AMD EPYC).", "Together these used 8.6 vCPU-minutes."]}}